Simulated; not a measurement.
{"formula": "CoMnWO6", "space_group": "P-31c", "property": "lattice thermal conductivity", "of": {"temperature_K": 600}, "method": {"name": "the phonons' Boltzmann equation with three-phonon, four-phonon and isotope scattering but none by spins, and wave-like tunnelling between branches, on forces from r²SCAN+U", "program": "The DFT code, phono3py 4.13 and FourPhonon 1.3, with our own scripts for the force constants", "known_error": "In our test of r²SCAN near 300 K on 7 crystals with such strongly damped phonons, it was typically a factor of 1.4 from the measured value, and mostly too low. None of those was a metal or a magnet, or held hydrogen."}, "notes": ["The crystal is taken as perfectly ordered, and any mixing of its elements on one kind of site, as in a solid solution, would usually lower the conductivity, and greatly if their masses differ widely.", "The conductivity is a mean over directions, for the perfect lattice as it is at 0 K, whether or not that survives to this temperature.", "The force constants were fitted to the forces in 78 randomly displaced supercells, with Born charges found by perturbation theory with PBEsol+U, on the crystal as relaxed in that, with a U of 3.32 eV on Co, 3.9 eV on Mn and 6.2 eV on W.", "The forces are those of the ferrimagnetic state that was calculated, at 0 K. Heat that the spins carry is left out, and so is their scattering of phonons. That scattering would lower the lattice's part, above all where the spins are disordered. In our test at 300 K, MnF₂, MnO and MnTe, and NiO and Fe₂O₃ with a U, came out at 0.7 to 1.4 times their measured conductivities, but Cr₂O₃ at 3.4 times.", "The strongest bonds set the cubic forces' share, which says little of a loosely held atom.", "The carriers' medians are weighted by the heat that each mode carries, and that of the free path needn't be the product of the other two. These medians follow whichever modes still carry the heat, so more scattering can raise them.", "Branches are counted from the lowest at each wavevector.", "The phonons' mesh has 405 wavevectors, and a listed mode's share of the heat is that of all its equivalent wavevectors together. The modes nearest Γ also stand for the longer waves that the mesh misses, so their shares, and those of the lowest frequencies, depend on the mesh.", "Tunnelling between branches is in the conductivity, and is left out of the shares of the heat and of the medians.", "The heat capacity and the diffusivity too are the vibrations' alone.", "Wavevectors q are in the reciprocal axes of the conventional cell.", "The values leave out spin–orbit coupling.", "The remaining notes are on the crystal's structure and ground state.", "In our tests on oxides, the gap in r²SCAN with a U missed measured ones by 0.5 eV on average, and was about as often too wide as too narrow.", "r²SCAN+U can choose the wrong magnetic order, or give one to a crystal that really has none."], "caution": "Some of these results are doubtful; see the notes after them.", "structure": {"cell": {"a": 4.955, "c": 8.915}, "sites": [["Co", "2b", 0, 0, 0], ["Mn", "2c", "1/3", "2/3", 0.25], ["W", "2d", "2/3", "1/3", 0.25], ["O", "12i", 0.0028, 0.3563, 0.1338]], "relaxed_in": "r²SCAN+U (U = 2.3 eV on Co, 1.7 eV on Mn and 3 eV on W)", "starting_structure": "a calculated one from the Alexandria database"}, "values": {"conductivity_W_per_m_K": 3.6, "conductivity_by_axis_W_per_m_K": {"a": 4.0, "b": 4.0, "c": 2.8}, "isotopically_pure_conductivity_W_per_m_K": 3.6, "conductivity_in_100_nm_grains_W_per_m_K": 2.7, "conductivity_by_axis_within_one_100_nm_grain_W_per_m_K": {"a": 3.0, "b": 3.0, "c": 2.0}, "frequency_below_which_heat_is_carried_in_100_nm_grains_cm-1": {"50%": 72, "90%": 310}, "percent_of_heat_by_the_lowest_three_branches_in_100_nm_grains": 55, "lattice_thermal_diffusivity_mm2_per_s": 1.0, "isochoric_heat_capacity_MJ_per_m3_K": 3.59, "heat_carriers": {"median_free_path_nm": 23, "median_speed_km_per_s": 3.0, "median_lifetime_ps": 5.6, "percent_of_heat_capacity_that_carries_half_the_heat": 0.39}, "frequency_below_which_heat_is_carried_cm-1": {"50%": 59, "90%": 247}, "percent_of_heat_by_frequency_cm-1": {"0 to 50": 30, "50 to 100": 42, "100 to 150": 12, "150 to 200": 5, "200 to 250": 1, "250 to 300": 2, "300 to 350": 2, "350 to 400": 2, "over 400": 4}, "percent_of_heat_by_branch": {"1": 16, "2": 24, "3": 27, "4": 2, "5": 9, "6": 5, "7 to 54": 17}, "modes_that_carry_the_most_heat": [{"branch": 3, "at": "q = (1/9, 0, 0)", "equivalent_wavevectors": 6, "frequency_cm-1": 59, "speed_km_per_s": 6.6, "lifetime_ps": 14, "percent_of_heat": 11.9}, {"branch": 2, "at": "q = (1/9, 0, 0)", "equivalent_wavevectors": 6, "frequency_cm-1": 32, "speed_km_per_s": 3.5, "lifetime_ps": 39, "percent_of_heat": 9.3}, {"branch": 1, "at": "q = (1/9, 0, 1/5)", "equivalent_wavevectors": 12, "frequency_cm-1": 37, "speed_km_per_s": 3.0, "lifetime_ps": 21, "percent_of_heat": 6.3}, {"branch": 3, "at": "q = (0, 0, 1/5)", "equivalent_wavevectors": 2, "frequency_cm-1": 39, "speed_km_per_s": 5.0, "lifetime_ps": 41, "percent_of_heat": 6.2}, {"branch": 3, "at": "q = (1/9, 0, 1/5)", "equivalent_wavevectors": 12, "frequency_cm-1": 67, "speed_km_per_s": 5.9, "lifetime_ps": 5.5, "percent_of_heat": 6.2}, {"branch": 2, "at": "q = (1/9, 0, 1/5)", "equivalent_wavevectors": 12, "frequency_cm-1": 39, "speed_km_per_s": 3.2, "lifetime_ps": 11, "percent_of_heat": 4.0}, {"branch": 2, "at": "q = (1/9, 1/9, 0)", "equivalent_wavevectors": 6, "frequency_cm-1": 53, "speed_km_per_s": 3.1, "lifetime_ps": 12, "percent_of_heat": 1.7}, {"branch": 2, "at": "q = (2/9, −1/9, 1/5)", "equivalent_wavevectors": 6, "frequency_cm-1": 59, "speed_km_per_s": 3.0, "lifetime_ps": 15, "percent_of_heat": 1.7}], "heat_capacity_weighted_anharmonic_linewidth_percent_of_frequency": 4.1, "cubic_forces_at_classical_thermal_displacements_percent_of_harmonic": 20, "four_phonon_percent_of_heat_carrying_phonons_scattering": 9, "tunnelling_percent_of_conductivity": 15}, "ground_state": {"method": "r²SCAN+U", "program": "dft", "energy_above_hull_meV_per_atom": 59, "magnetic_order": "ferrimagnetic"}, "notes_on_the_results": {"notes": ["The conductivity would be 9% higher without four-phonon scattering, and unchanged in the relaxation-time approximation.", "Our own correction for the longest sound waves, which phono3py's mesh samples poorly, gives 16% of the conductivity.", "The grains' walls are taken to scatter every phonon. The conductivity in grains includes 0.56 W/(m K) of tunnelling, which was calculated again with the walls' scattering added to the modes' widths. The values by axis within one grain include tunnelling.", "Tunnelling isn't calculated again for the mean values without four-phonon scattering and with one isotope of each element, but is held at 0.55 W/(m K).", "By the fitted force constants, the lowest optical mode at Γ is 83 cm⁻¹, moving the atoms mostly perpendicular to c, with 59% of its kinetic energy on W, 24% on O and 17% on Mn; and the lowest mode of the waves that double the cell, at A, is 54 cm⁻¹, moving the atoms mostly perpendicular to c, with 50% of its kinetic energy on W, 24% on O, 15% on Mn and 11% on Co. A mode can be low because its atoms are heavy, so these shares needn't show which atom is held most loosely.", "At 600 K its phonons are strongly damped. Heat then also shifts their frequencies, which is left out, and can change the value by a third or more.", "A separate calculation of its harmonic spectrum, by frozen waves, found no imaginary mode at its own wavevectors."]}, "run_times": {"this_property": ["Drawing of randomly displaced supercells: 2 s on 4 vCPUs (AMD EPYC).", "r²SCAN+U single point, 82 runs (spin-polarised): from 16 s (54 atoms, 6 k-points) to 3.5 min (90 atoms, 2×2×2 k-mesh) on 16 vCPUs, summing to 78 min.", "PBEsol+U single point, 5 runs (18 atoms, spin-polarised): from 12 s (75 k-points) to 33 s (320 k-points) on 4 vCPUs (Intel Xeon), summing to 85 s.", "PBEsol+U search for the lowest filling of the orbitals, 2 runs (18 atoms, 18 k-points, spin-polarised, light settings): 6 to 46 s each on 4 vCPUs (Intel Xeon).", "PBEsol+U relaxation (18 atoms, 75 k-points, spin-polarised, 6 steps): 8 s on 16 vCPUs (AMD EPYC).", "PBEsol+U single point with band energies, 3 runs (18 atoms, 320 k-points, spin-polarised): from 8 s (bands at 31 k-points) to 14 s (bands at 69 k-points) on 16 vCPUs (AMD EPYC), summing to 34 s.", "PBEsol+U DFPT permittivity and Born charges with their ground state (18 atoms, 75 k-points, further k-points of its own for the field's response, spin-polarised): 47 s on 16 vCPUs (AMD EPYC).", "phono3py and FourPhonon, phonon Boltzmann transport with three-phonon scattering and randomly sampled four-phonon processes, after a fit of force constants to given forces (18 atoms, 405 three-phonon q-points): 3.4 min on 16 vCPUs (Intel Xeon).", "Together these used 22 vCPU-hours."]}}